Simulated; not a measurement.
{"formula": "RbTc(PO4)2", "space_group": "C2/m", "property": "relaxed structure and formation energy", "method": {"name": "r²SCAN", "program": "dft", "known_error": "On oxides and halides in our tests, it missed measured formation enthalpies by 0.07 eV per atom and volumes by 1% on average. Its competing phases and elements may have used any of our builds. Put on one zero, their energies agreed within 0.13 meV per atom in nine of ten, but about one magnetic run in fifty ended in another state."}, "notes": ["A learned potential took the relaxation's first steps, and DFT finished it. No distortion of lower symmetry was looked for, except any that an order of spins or orbitals brings, so the crystal may be unstable against one.", "The hull is built from a list of measured and predicted phases of these elements, in the same method. Most of those were relaxed by a learned potential and then loosely by DFT, which in a few left the potential's cell as it was.", "In our tests the cohesive energies of 22 transition metals missed by 0.4 eV per atom on average, and a compound carries its elements' errors in proportion.", "The density takes Tc's mass number as 98.", "The states at the Fermi level are averaged over about 0.1 eV.", "A label such as O1 counts that element's sites, in the structure's order.", "The formation energy is relative to bcc Rb, hcp Tc, black P (measured enthalpies usually start from red P or else from white P, which lies higher) and O₂ molecules.", "Our list of phases has no other structure of this formula, so none was compared.", "Technetium has no stable isotope, so this crystal is radioactive.", "Without a U, r²SCAN can turn an insulating oxide or halide with moments into a metal.", "r²SCAN can give a metal moments that are too large, or that the real one lacks, and can choose the wrong order."], "caution": "Some of these results are doubtful; see the notes after them.", "values": {"formation_energy_eV_per_atom": -2.146, "energy_above_hull_meV_per_atom": 28, "cohesive_energy_eV_per_atom": 5.19, "band_gap_eV": 0.0, "states_at_fermi_level_per_eV_per_atom": 0.2, "unenhanced_sommerfeld_coefficient_mJ_per_K2_per_mol_of_atoms": 0.47, "density_g_per_cm3": 3.47, "volume_Å3_per_atom": 14.89, "magnetic_order": "ferromagnetic", "kind_of_order_is_decided_in_this_method": false, "net_moment_μB_per_formula_unit": 2.0, "dimensions_of_bonding": 3, "is_polar": false, "nearest_neighbours_Å": {"P–O": 1.48, "Tc–O": 1.93, "Rb–O": 2.95}, "neighbours": {"Rb": "10 O (2 at 2.95, 4 at 3.12 and 4 at 3.20 Å)", "Tc": "6 O (2 at 1.93 and 4 at 1.94 Å) [TcO₆ octahedron]", "P": "4 O (1 at 1.48, 1 at 1.55 and 2 at 1.56 Å)", "O1": "1 P at 1.55 Å and 1 Tc at 1.93 Å (P–O–Tc 144°)", "O2": "1 P at 1.48 Å and 3 Rb (1 at 2.95 and 2 at 3.20 Å)", "O3": "1 P at 1.56 Å, 1 Tc at 1.94 Å (P–O–Tc 139°) and 1 Rb at 3.12 Å"}, "lowest_mixture_of_other_formulas": [{"formula": "TcP2O7", "space_group": "P2_1", "share_of_atoms": 0.556, "formation_energy_eV_per_atom": -2.136, "structure_is_by_analogy": true}, {"formula": "RbPO3", "space_group": "P2_1/c", "share_of_atoms": 0.278, "formation_energy_eV_per_atom": -2.446, "structure_is_from": "the Materials Project"}, {"formula": "RbTcO4", "space_group": "I4_1/a", "share_of_atoms": 0.167, "formation_energy_eV_per_atom": -1.848, "structure_is_from": "the Materials Project"}], "energy_above_that_mixture_meV_per_atom": 28}, "structure": {"cell": {"a": 8.264, "b": 5.206, "c": 8.338, "beta": 94.8}, "sites": [["Rb", "2a", 0, 0, 0], ["Tc", "2c", 0, 0, 0.5], ["P", "4i", 0.3677, 0, 0.692], ["O", "4i", 0.2321, 0, 0.5511], ["O", "4i", 0.3146, 0, 0.8569], ["O", "8j", 0.0234, 0.2616, 0.3372]], "relaxed_in": "r²SCAN", "before_relaxation": {"source": "a calculated one from the Alexandria database", "space_group": "C2/m", "cell": {"a": 8.449, "b": 5.255, "c": 8.543, "beta": 93.93}, "sites": [["Rb", "2a", 0, 0, 0], ["Tc", "2c", 0, 0, 0.5], ["P", "4i", 0.3631, 0, 0.6917], ["O", "4i", 0.2268, 0, 0.5577], ["O", "4i", 0.3136, 0, 0.856], ["O", "8j", 0.0308, 0.2616, 0.3398]]}}, "notes_on_the_results": {"notes": ["Through its 6 O, Tc shares corners with 6 P. Through its 4 O, P shares corners with 3 Tc. That count leaves out Rb.", "The magnetic order is undecided, since the lowest states are too close to rank with confidence.", "Its Fermi level lies about 0.5 eV below a gap of about 0.5 eV, with 1 hole between them for every 12 atoms."]}, "run_times": {"relaxation_and_ground_state": ["The learned potential PET-MAD, first guess at the structure, which DFT may not use (12 atoms): 10 s on 4 vCPUs (AMD EPYC).", "r²SCAN single point, 2 runs (12 atoms): 12 s (48 k-points, spin-polarised) and 12 s (144 k-points, light settings) on 4 vCPUs (Intel Xeon).", "r²SCAN single point, 15 runs (spin-polarised): from 4 s (12 atoms, 180 k-points, light settings) to 54 s (24 atoms, 256 k-points) on 16 vCPUs, summing to 3.9 min.", "r²SCAN relaxation, 2 runs (spin-polarised): 74 s (12 atoms, 240 k-points, 9 steps) and 2.9 min (24 atoms, 128 k-points, 14 steps) on 16 vCPUs (Intel Xeon).", "r²SCAN single point with band energies, 2 runs (12 atoms, 512 k-points, spin-polarised): 24 s (bands at 5 k-points) and 52 s (bands at 316 k-points) on 16 vCPUs (Intel Xeon).", "Together these used 2.5 vCPU-hours."]}}